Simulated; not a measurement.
{"formula": "In2CrTe4", "space_group": "P-3m1", "property": "magnetocrystalline anisotropy and orbital moments", "method": {"name": "r²SCAN with spin–orbit coupling, in the projected form, by second variation, summed by tetrahedra", "program": "dft", "known_error": "On 20 ferromagnetic metals in our tests, given their measured structures and orders, it had the measured easy direction for 16 and the anisotropy constant within a factor of two for 10, but another order can reverse its sign. r²SCAN has no unique form for spins that can tilt. On 60 random magnets with small cells, in the DFT code but with smearing, older PAW data and coarser k-meshes, the spin–orbit part in its multicollinear form, which we trust less, differed from the projected form's by a median of 21%, and had the other sign for 6. In the projected form, second variation came within 10% of self-consistent runs for 56 of the 58 of those that had both."}, "notes": ["These values belong to the calculated collinear order, which may well not be the real one, and another order would have others.", "The anisotropy is for 0 K, and includes the dipolar energy. We haven't tested the orbital moments against measurements.", "An element's sites are numbered as they come in the structure.", "The remaining notes are on the crystal's structure and ground state.", "r²SCAN+rVV10 can give a metal moments that are too large, or that the real one lacks, and can choose the wrong order."], "caution": "The crystal's structure or ground state is in some doubt; see the notes after the results.", "structure": {"cell": {"a": 4.301, "c": 14.388}, "sites": [["In", "2d", "1/3", "2/3", 0.2885], ["Cr", "1a", 0, 0, 0], ["Te", "2d", "1/3", "2/3", 0.096], ["Te", "2d", "1/3", "2/3", 0.6159]], "relaxed_in": "r²SCAN+rVV10", "starting_structure": "a calculated one, made by putting other elements into a structure from the Materials Project or the Crystallography Open Database and relaxing it with the learned potential PET-OMat"}, "values": {"anisotropy_constant_MJ_per_m3": 0.29, "anisotropy_energy_meV_per_magnetic_atom": 0.41, "easy_axis": "c", "direction_is_clear_of_the_k_point_error": true, "spin_magnetisation_T": 0.2, "orbital_moments_μB": {"spins along c": {"Cr": 0.035, "Te1": 0.023, "Te2": 0.0}, "spins along a": {"Cr": -0.004, "Te1": 0.01, "Te2": -0.002}}}, "ground_state": {"method": "r²SCAN+rVV10", "program": "dft", "energy_above_hull_meV_per_atom": 38, "magnetic_order": "ferromagnetic", "kind_of_order_is_decided_in_this_method": false}, "notes_on_the_results": {"notes": ["Spin–orbit coupling is added to the collinear state by second variation. In r²SCAN the spin moments within atomic spheres are Cr 3.73, Te1 −0.11 μB.", "The easy axis is c. Spins at right angles to it, along a, cost 0.41 meV per magnetic atom more, so K = 0.288 MJ/m³, to within about 0.047 from the k-points and how they are summed.", "In meV per magnetic atom, the energy along a less that along c is made of +0.61 from spin–orbit coupling in second variation with smearing, −0.13 from removing the smearing and −0.06 from the dipolar fields between the atoms (without a sample's shape). Half the change in each element's spin–orbit energy is In +0.04, Cr −0.11, Te +0.72. That splits what two elements cause together equally between them, and would add up to the first part if second order were exact.", "Orbital moments are means over a site's atoms, projected on orthogonalised (Löwdin) atomic orbitals, in second variation, and positive where parallel to the atom's spin.", "The anisotropy field 2|K|/M would be 3.63 T and the hardness 3.02, but no field, magnetic hardness or energy product is given as a value where μ₀M is under 0.2 T.", "The dipolar part is summed over the spin density of the run without spin–orbit coupling. It leaves out each atom's field on itself, taking an atom to be all the points that lie nearest to it.", "In its projected form, r²SCAN sees the spin density only along the direction that is being tested, so a tilt of the spins away from that direction has no exchange field.", "The finest k-mesh has 1,800 points. The directions' energies are summed on it by tetrahedra, which have no smearing but converge more slowly with the k-mesh. The density, the spin and orbital moments and the elements' shares have a Gaussian smearing of 0.1 eV. The PAW data and the cutoff, of 528 eV, are the defaults of the DFT code.", "The remaining notes are on the crystal's structure and ground state.", "The magnetic order is undecided, since the lowest states are too close to rank with confidence."]}, "run_times": {"this_property": ["r²SCAN single point (7 atoms, 225 k-points, spin-polarised): 41 s on 4 vCPUs (Intel Xeon).", "NumPy and SciPy, dipolar sum over the spin density: 10 s on 4 vCPUs (Intel Xeon).", "r²SCAN single point with force-theorem magnetic anisotropy, continued from the converged state (7 atoms, 225 k-points, 1,800-point k-mesh for the non-self-consistent bands, spin-polarised): 5.9 min on 4 vCPUs (Intel Xeon).", "Together these used 27 vCPU-minutes."]}}